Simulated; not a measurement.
{"formula": "CoGaGe", "space_group": "Pnma", "property": "plasma frequency and Fermi velocity", "method": {"name": "r²SCAN", "program": "The DFT code and BoltzTraP2 26.3.1", "known_error": "In our tests on 28 metals, its plasma frequencies missed the measured ones by 13% in the median and were mostly too high, most of all in the magnets Fe and FeSn, at 1.7 and 2.6 times the measured."}, "notes": ["BoltzTraP2 interpolated the bands from 531 irreducible k-points. The sums over the Fermi surface are at 300 K, without spin–orbit coupling. The plasma frequency is Drude's, unscreened. All electrons are taken to have one mean free path λ, which isn't calculated. Correlations that make electrons heavier are left out.", "The remaining notes are on the crystal's structure and ground state.", "r²SCAN puts the magnetic metals Cr, Fe and Co too low in energy beside many of their compounds, so one that has been made can seem unstable, most of all where that element is among its competing phases."], "caution": "The crystal's structure or ground state is in some doubt; see the notes after the results.", "structure": {"cell": {"a": 7.774, "b": 3.981, "c": 5.571}, "sites": [["Co", "4c", 0.1142, 0.25, 0.0045], ["Ga", "4c", 0.3778, 0.25, 0.7778], ["Ge", "4c", 0.3615, 0.25, 0.2543]], "relaxed_in": "r²SCAN", "starting_structure": "a calculated one from the Alexandria database"}, "values": {"plasma_frequency_eV": 3.41, "rms_fermi_velocity_1e5_m_per_s": 3.21, "resistivity_times_mean_free_path_1e-16_ohm_m2": 14.8, "lowest_plasma_frequency_eV": 2.93, "highest_plasma_frequency_eV": 3.7, "resistivity_times_mean_free_path_along_best_axis_1e-16_ohm_m2": 11.9, "resistivity_times_mean_free_path_along_worst_axis_1e-16_ohm_m2": 21.8}, "ground_state": {"method": "r²SCAN", "program": "dft", "energy_above_hull_meV_per_atom": 64, "magnetic_order": "none"}, "notes_on_the_results": {"notes": ["The plasma frequency is 3.70 eV along c, 3.54 along b and 2.93 along a, with a root mean square of 3.41. On their own k-mesh, these sums have 0.62 states per eV and atom at the Fermi level.", "The resistivity times λ is 11.9 × 10⁻¹⁶ Ω m² along c, 13.9 along b and 21.8 along a, with a harmonic mean of 14.8.", "The remaining notes are on the crystal's structure and ground state.", "Another structure of this formula, one built by analogy with a form of NaCoGe, in space group P4/nmm, lies 63 meV per atom below the crystal."]}, "run_times": {"this_property": ["r²SCAN single point with band energies, 5 runs (12 atoms, 280 k-points): from 12 s (bands at 84 k-points) to 20 s (bands at 320 k-points) on 16 vCPUs (AMD EPYC), summing to 85 s.", "BoltzTraP2, band interpolation and Boltzmann transport, 3 runs (12 atoms, 9 bands): from 3 s (84 irreducible k-points) to 5 s (531 irreducible k-points) on 4 vCPUs (AMD EPYC), summing to 12 s.", "Together these used 23 vCPU-minutes."]}}